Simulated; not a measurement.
{"formula": "Fe(SO4)(OH)", "space_group": "C2/c", "property": "phonon spectrum", "method": {"name": "harmonic phonons by finite displacements in r²SCAN+U", "program": "Our DFT code for the forces and phonopy 4.13 for the dynamical matrices, with our own scripts for the force constants, their interpolation and the sums", "known_error": "In our tests of r²SCAN, 11 of 136 crystals with a measured structure had an imaginary mode, and in 7 crystals whose lowest mode was at 20i to 73i cm⁻¹, VASP's lay within 9 cm⁻¹ of it. Those tests had phonopy's usual interpolation, and not this one, which hasn't been tested against measurement. It's least sure for the softest sound waves, which it can make too stiff or too soft, above all in layers, chains or molecules."}, "notes": ["The force constants are from frozen waves at 6 distinct wavevectors, on a superlattice that is at least 10 Å across.", "The LO–TO splitting is from Born charges and ε∞ found by perturbation theory in our DFT code with PBEsol+U, on the crystal as relaxed in PBEsol+U, with a U of 3.5 eV on Fe, so the longitudinal modes and the highest frequency are less sure than the rest.", "The optical frequencies at Γ are without the shift of the longitudinal modes.", "The zone's boundary is listed only where a wave doubles the cell.", "A negative frequency is an imaginary one.", "Wavevectors q are in the reciprocal axes of the conventional cell.", "The remaining notes are on the crystal's structure and ground state.", "In our tests on oxides, the gap in r²SCAN with a U missed measured ones by 0.5 eV on average, and was about as often too wide as too narrow.", "r²SCAN+U can choose the wrong magnetic order, or give one to a crystal that really has none."], "caution": "Some of these results are doubtful; see the notes after them.", "structure": {"cell": {"a": 7.431, "b": 7.178, "c": 7.372, "beta": 119.78}, "sites": [["Fe", "4a", 0, 0, 0], ["H", "4e", 0, 0.2289, 0.25], ["S", "4e", 0, 0.6166, 0.25], ["O", "4e", 0, 0.0938, 0.25], ["O", "8f", 0.0026, 0.2657, 0.9159], ["O", "8f", 0.1818, 0.4929, 0.3398]], "relaxed_in": "r²SCAN+U (U = 2.5 eV on Fe)", "starting_structure": "a calculated one from the Open Quantum Materials Database"}, "values": {"has_imaginary_modes": true, "most_imaginary_frequency_cm-1": -157, "most_imaginary_at": "q = (1/2, 1/2, 1/2)", "highest_frequency_cm-1": 3702, "optical_frequencies_at_gamma_cm-1": [-136, -41, 94, 119, 129, 132, 153, 176, 186, 187, 198, 231, 237, 240, 255, 271, 318, 338, 345, 366, 408, 409, 456, 477, 491, 524, 543, 570, 576, 624, 632, 638, 640, 994, 1007, 1046, 1048, 1085, 1095, 1100, 1114, 1116, 1178, 3683, 3684], "highest_longitudinal_frequency_at_gamma_cm-1": 3702, "frequencies_at_zone_boundary_cm-1": {"q = (1/2, 1/2, 1/2)": [-157, -108, 90, 95, 108, 117, 139, 149, 158, 166, 169, 192, 201, 203, 230, 236, 261, 272, 284, 294, 320, 350, 397, 398, 409, 413, 481, 490, 555, 563, 566, 579, 628, 634, 641, 645, 1013, 1020, 1043, 1044, 1084, 1089, 1111, 1119, 1161, 1217, 3684, 3690], "q = (1, 0, 1/2)": [-139, -139, 112, 112, 131, 131, 156, 156, 166, 166, 176, 176, 204, 204, 230, 230, 272, 272, 291, 291, 323, 323, 400, 400, 412, 412, 486, 486, 555, 555, 574, 574, 622, 622, 647, 647, 1014, 1014, 1042, 1042, 1087, 1087, 1124, 1124, 1187, 1187, 3686, 3686], "q = (1, 0, 0)": [-139, -138, 96, 107, 113, 120, 128, 141, 162, 163, 173, 183, 192, 202, 227, 252, 268, 276, 298, 300, 318, 346, 363, 395, 416, 463, 488, 495, 519, 546, 560, 583, 626, 634, 636, 647, 998, 1002, 1041, 1043, 1086, 1095, 1129, 1136, 1177, 1196, 3683, 3692], "q = (1/2, 1/2, 0)": [-136, -114, 73, 74, 95, 110, 128, 134, 159, 166, 170, 189, 194, 225, 227, 238, 258, 265, 284, 313, 316, 360, 371, 399, 417, 466, 486, 489, 524, 548, 573, 575, 613, 640, 642, 648, 993, 1007, 1043, 1048, 1094, 1104, 1112, 1118, 1140, 1243, 3684, 3690], "q = (0, 0, 1/2)": [-85, -85, 86, 86, 102, 102, 121, 121, 136, 136, 164, 164, 207, 207, 224, 224, 252, 252, 317, 317, 339, 339, 399, 399, 413, 413, 485, 485, 565, 565, 578, 578, 626, 626, 642, 642, 1021, 1021, 1047, 1047, 1086, 1086, 1116, 1116, 1185, 1185, 3684, 3684]}, "dispersion_cm-1": {"(ζ, 0, 0)": {"ζ = 0": [-118, -41, 0, 0, 0, 94, 119, 130, 132, 153, 180, 186, 187, 198, 231, 237, 255, 271, 318, 334, 345, 366, 391, 408, 409, 456, 477, 491, 524, 543, 572, 576, 624, 632, 638, 640, 994, 1007, 1046, 1048, 1085, 1095, 1100, 1116, 1178, 1231, 3683, 3684], "ζ = 1/2*": [-119, -115, 72, 76, 120, 122, 138, 149, 153, 156, 162, 189, 198, 200, 225, 250, 263, 268, 295, 315, 340, 343, 366, 399, 417, 461, 486, 487, 525, 546, 568, 576, 625, 633, 641, 646, 998, 1004, 1038, 1049, 1100, 1107, 1110, 1116, 1162, 1219, 3683, 3688], "ζ = 1": [-139, -138, 96, 107, 113, 120, 128, 141, 162, 163, 173, 183, 192, 202, 227, 252, 268, 276, 298, 300, 318, 346, 363, 395, 416, 463, 488, 495, 519, 546, 560, 583, 626, 634, 636, 647, 998, 1002, 1041, 1043, 1086, 1095, 1129, 1136, 1177, 1196, 3683, 3692]}, "(0, ζ, 0)": {"ζ = 0": [-136, -41, 0, 0, 0, 94, 119, 129, 132, 153, 176, 186, 187, 217, 231, 240, 246, 255, 271, 338, 345, 364, 366, 408, 410, 463, 477, 504, 524, 543, 570, 576, 624, 632, 638, 645, 994, 1007, 1048, 1050, 1085, 1095, 1100, 1114, 1178, 1225, 3684, 3702], "ζ = 1/2*": [-159, -103, 75, 77, 91, 118, 134, 137, 149, 152, 178, 187, 214, 223, 228, 237, 242, 246, 285, 325, 332, 350, 361, 399, 413, 465, 484, 498, 521, 547, 564, 581, 611, 637, 646, 646, 995, 1008, 1041, 1047, 1079, 1112, 1118, 1129, 1164, 1212, 3683, 3698], "ζ = 1": [-139, -138, 96, 107, 113, 120, 128, 141, 162, 163, 173, 183, 192, 202, 227, 252, 268, 276, 298, 300, 318, 346, 363, 395, 416, 463, 488, 495, 519, 546, 560, 583, 626, 634, 636, 647, 998, 1002, 1041, 1043, 1086, 1095, 1129, 1136, 1177, 1196, 3683, 3692]}, "(0, 0, ζ)": {"ζ = 0": [-131, -41, 0, 0, 0, 94, 119, 129, 132, 153, 178, 186, 198, 199, 231, 237, 248, 271, 305, 318, 339, 345, 366, 408, 409, 456, 477, 491, 543, 563, 576, 587, 630, 632, 638, 640, 1007, 1029, 1046, 1048, 1085, 1100, 1102, 1116, 1178, 1182, 3683, 3684], "ζ = 1/4*": [-117, -59, 52, 56, 83, 101, 123, 124, 129, 143, 167, 178, 199, 208, 230, 232, 245, 264, 311, 318, 338, 343, 376, 409, 409, 438, 480, 490, 554, 564, 575, 585, 625, 632, 638, 642, 1011, 1028, 1046, 1047, 1085, 1091, 1111, 1116, 1181, 1184, 3683, 3684], "ζ = 1/2": [-85, -85, 86, 86, 102, 102, 121, 121, 136, 136, 164, 164, 207, 207, 224, 224, 252, 252, 317, 317, 339, 339, 399, 399, 413, 413, 485, 485, 565, 565, 578, 578, 626, 626, 642, 642, 1021, 1021, 1047, 1047, 1086, 1086, 1116, 1116, 1185, 1185, 3684, 3684]}}, "density_of_states": {"bin_width_cm-1": 200, "percent_of_modes": [23, 22, 18, 8, 1, 19, 2, 0, 0, 0, 0, 0, 0, 0, 0, 0, 0, 0, 4], "percent_imaginary": 4.2}, "mean_frequency_cm-1": null, "zero_point_energy_meV_per_atom": null, "vibrational_entropy_J_per_K_mol_atoms": null, "isochoric_heat_capacity_J_per_K_mol_atoms": null}, "ground_state": {"method": "r²SCAN+U", "program": "our DFT code", "energy_above_hull_meV_per_atom": 0, "magnetic_order": "antiferromagnetic"}, "notes_on_the_results": {"notes": ["For the interpolation, each force constant, apart from the dipoles' part, which is summed by Ewald's method, is shared among its pair's periodic images, with weights that fall as the seventh power of their distance, and the shares are then adjusted to meet Born and Huang's conditions of rotational invariance and zero stress. That leaves the modes at the superlattice's own wavevectors as they were calculated.", "There are imaginary modes at 6 of the 6 wavevectors that were calculated. The lowest calculated mode is 157i cm⁻¹ at q = (1/2, 1/2, 1/2). It has 67% of its kinetic energy on H and 31% on O. H moves furthest. So the crystal would distort at 0 K, unless zero-point motion prevents it. Heat can make such a structure stable, which harmonic phonons can't show.", "The sums over the modes don't count as values, since they need every mode to be real. With every imaginary mode, which is 4.2% of all, taken as a real one of the same size, the sums over the zone give a mean frequency of 623 cm⁻¹, a zero-point energy of 115.9 meV per atom, and at 298 K an entropy of 16.2 and a heat capacity of 15.7 J/(K·mol of atoms). The lowest gap in the spectrum runs from 466 to 477 cm⁻¹.", "The forces are those of its calculated antiferromagnetic order at 0 K.", "The dispersion's lines are in the reciprocal axes of the conventional cell, and run from Γ up to the wave that doubles the primitive cell. A point with * is interpolated, which is least sure for the lowest branches, and can make a real mode imaginary, or an imaginary one real. At ζ = 0 the longitudinal modes have their shift for that direction. A mode with * that lies below the lowest calculated one may be the interpolation's own error."]}, "run_times": {"this_property": ["Our DFT code, r²SCAN+U single point, 122 runs (spin-polarised): from 11 s (32 atoms, 4×4×4 k-mesh) to 55 s (64 atoms, 32 k-points) on 16 vCPUs (AMD EPYC), summing to 62 min.", "Our DFT code, PBEsol+U single point (32 atoms, 36 k-points, spin-polarised): 19 s on 4 vCPUs (AMD EPYC).", "Our DFT code, PBEsol+U single point (32 atoms, 120 k-points, spin-polarised): 14 s on 16 vCPUs (AMD EPYC).", "Our DFT code, PBEsol+U relaxation (32 atoms, 36 k-points, spin-polarised, 6 steps): 15 s on 16 vCPUs (AMD EPYC).", "Our DFT code, PBEsol+U single point with band energies, 2 runs (32 atoms, 120 k-points, spin-polarised): 20 s (bands at 32 k-points) and 29 s (bands at 76 k-points) on 16 vCPUs (AMD EPYC).", "Our DFT code, PBEsol+U DFPT permittivity and Born charges with their ground state (32 atoms, 48 k-points, further k-points of its own for the field's response, spin-polarised): 57 s on 16 vCPUs (AMD EPYC).", "phonopy, phonon spectrum and thermal properties from given force constants (16 atoms): 8 s on 4 vCPUs (AMD EPYC).", "phonopy, phonon spectrum and thermal properties from given force constants (16 atoms): 90 s on 1 vCPU (Intel Xeon).", "phonopy, phonon density of states from given force constants (16 atoms): 35 s on 1 vCPU (Intel Xeon).", "phonopy, phonon dispersion from given force constants (16 atoms): 1 s on 1 vCPU (Intel Xeon).", "Together these used 17 vCPU-hours."]}}